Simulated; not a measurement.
{"formula": "Rb3CmF8", "space_group": "I4/mmm", "property": "refractive index and optical absorption", "method": {"name": "r²SCAN by independent particles, moved to HSE06's gap, without excitons, local fields, phonons or spin–orbit coupling", "program": "dft", "known_error": "We have no test on magnets, and in our tests on 54 other crystals with direct gaps over 1.2 eV, it missed the refractive index measured below the gap by 3% on average."}, "notes": ["The onsets share the error of HSE06's gap. We have no test on such magnets, and in our tests on four magnetic dioxides of actinides HSE06 missed the measured gap by 0.3 eV on average.", "Coordinates of k are in the reciprocal axes of the conventional cell.", "The remaining notes are on the crystal's structure and ground state.", "Nearly all the compounds of Cm from which the hull is built are copies of like elements' compounds, so a missing competing phase is likelier than usual.", "A partly filled 5f shell has several states in r²SCAN, and a calculation can end in one that is up to 0.1 eV per atom above the lowest, with another gap and another ranking of the magnetic orders.", "The ground state's moments on curium are the spins alone, without the orbital moments that spin–orbit coupling brings. The real moments on curium, and their order, may be quite different, or they may vanish.", "r²SCAN puts the filled 5f levels of curium too high and the empty ones too low, so the real gap may be much wider than r²SCAN's, as it was by 1.5 to 2 eV in our tests of three dioxides.", "r²SCAN can choose the wrong magnetic order, or give one to a crystal that really has none."], "caution": "Some of these results are doubtful; see the notes after them.", "structure": {"cell": {"a": 6.138, "c": 12.188}, "sites": [["Rb", "2a", 0, 0, 0], ["Rb", "4d", 0, 0.5, 0.25], ["Cm", "2b", 0, 0, 0.5], ["F", "16m", 0.206, 0.206, 0.3948]], "relaxed_in": "r²SCAN", "starting_structure": "a guess, made by putting other elements into another crystal's structure, with its cell estimated from like compounds, by learned potentials and a fit to DFT's volumes"}, "values": {"refractive_index_at_long_wavelengths": 1.75, "electronic_permittivity": 3.05, "refractive_index_at_589_nm": 1.43, "refractive_index_at_589_nm_by_polarisation": {"across c": 1.51, "along c": 1.27}, "birefringence_at_long_wavelengths": 0.058, "birefringence_at_589_nm": 0.3, "abbe_number": null, "onset_of_direct_absorption_at_1_per_μm_eV": 1.17, "onset_above_band_gap_eV": 0.04, "onset_of_direct_absorption_at_10_per_μm_eV": 1.76, "direct_absorption_at_589_nm_per_μm": 5.9, "efficiency_of_an_ideal_solar_cell_0.5_μm_thick_by_direct_absorption_percent": 24.9}, "ground_state": {"method": "r²SCAN", "program": "dft", "energy_above_hull_meV_per_atom": 2, "magnetic_order": "ferromagnetic", "kind_of_order_is_decided_in_this_method": false}, "notes_on_the_results": {"notes": ["Every transition is moved up by 0.97 eV, which makes the least direct gap 1.17 eV, as in HSE06. The band gap in HSE06 is 1.12 eV, and without phonons nothing is absorbed between the two.", "The transition across r²SCAN's least direct gap, at a point near k = (0.31, 0.31, 0), is forbidden or nearly so: its Kane energy 2|p|²/m is under 0.01 eV. No transition at that point up to 3.0 eV higher has a mean Kane energy of 1 eV.", "The polarisations' onsets lie close together: their spread, from where one reaches 1 per μm to where all do, is 0.04 eV.", "Up to 8 eV, the mean ε₂, smoothed by 0.1 eV, has 8 peaks, of which the lowest in energy and the most prominent are 1.2 at 1.3 eV, 1.9 at 1.8 eV, 2.5 at 4.8 eV and 1.4 at 6.9 eV.", "Light of 589 nm lies above the direct gap, so the index there is the real part of a complex one, which we haven't tested and which can change fast with the wavelength. The mean index rises by 0.5019 from 656 to 486 nm, for an Abbe number of 0.9, which doesn't count, since the crystal absorbs at or near those wavelengths.", "Sunlight (AM1.5G) offers 43.6 mA/cm² above the band gap of 1.12 eV, of which a film 500 nm thick on a mirror, with no reflection at its front, absorbs 32.7. With only the radiative loss of a perfect absorber with that gap, a film's efficiency would be 24.9%. That is as uncertain as the absorption near the edge.", "The shift exceeds the gap that it corrects, so the strength of the absorption near the edge is uncertain. Where that absorption is strong, the index is uncertain too, even at long wavelengths. In a magnet one shift for all transitions is crude, and those within an ion's own shell, which colour many such crystals, are missing. Its magnetic order, with its orbitals, has less symmetry than the given structure, and so adds to any difference between polarisations. Domains, or warmth, would average that part out. If p, d or f levels of Cm form a band edge, spin–orbit coupling mixes them, which can brighten a weak or forbidden transition, though not one that parity forbids. r²SCAN misplaces the f levels of Cm, so the transitions from or to them are unreliable.", "The order of its spins splits polarisations that the given structure makes alike, so the spread of the onsets is unsure, and the birefringence may owe something to that order.", "The remaining notes are on the crystal's structure and ground state.", "The magnetic order is undecided, since the lowest states are too close to rank with confidence.", "A distortion to a lower symmetry strains the crystal by up to 0.5% and shifts atoms by up to 0.03 Å, which is averaged out in the structure that is given."]}, "run_times": {"this_property": ["HSE06 single point with band energies, 2 runs (12 atoms, 32 k-points, bands at 3 k-points, spin-polarised): 1.8 to 3.3 min each on 16 vCPUs (Intel Xeon).", "PBEsol+U single point, 2 runs (12 atoms, 16 k-points, spin-polarised): 8 to 18 s each on 4 vCPUs.", "PBEsol+U search for the lowest filling of the orbitals (12 atoms, 16 k-points, spin-polarised, light settings): 24 s on 4 vCPUs (Intel Xeon).", "r²SCAN single point with independent-particle optics, 2 runs (12 atoms, 180 k-points, spin-polarised): 33 s (1 k-point for the optics, 27 empty bands) and 2.5 min (58 empty bands, k·p interpolation between the k-points) on 16 vCPUs (Intel Xeon).", "Together these used 2.2 vCPU-hours."]}}